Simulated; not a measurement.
{"formula": "LiNb0.375Ta0.625O3", "space_group": "R3c", "property": "random alloy", "of": {"alloy": "LiNb1-xTaxO3", "x": 0.625}, "method": {"name": "r²SCAN on a special quasirandom cell of 120 atoms, at 0 K and without the entropy of mixing; the gap is HSE06's without spin–orbit coupling, self-consistent on one k-point, plus what a dense mesh adds in the end members, and with degenerate band edges averaged", "program": "The DFT code, and icet 4.0 for the arrangement", "known_error": "In our tests on 35 oxides of early transition metals to which it gave over 4 eV, HSE06's gap was always wider than the measured one, mostly an edge of absorption, by 1.0 eV on average; in 15 alloys, mostly of tetrahedral semiconductors, its bowing was 0.2 eV off on average."}, "notes": ["A point with no name holds a band edge of an end member, and in the alloy may lie on a valley's slope.", "The distances are means over each shared site's 6 nearest atoms.", "The formation energy is relative to bcc Li, bcc Ta, bcc Nb and O₂ molecules.", "Our list of phases has no other structure of this formula, so none was compared.", "Coordinates of k are in the reciprocal axes of the conventional cell."], "caution": "Some of these results are doubtful; see the notes after them.", "structure": {"cell": {"a": 5.137, "c": 13.831}, "sites": [["Li", "6a", 0, 0, 0], [{"Nb": 0.375, "Ta": 0.625}, "6a", 0, 0, 0.2172], ["O", "18b", 0.0464, 0.3437, 0.2839]], "relaxed_in": "r²SCAN", "starting_structure": "one between the relaxed LiNbO3 and LiTaO3, both begun in the structure of LiNbO3, which is a measured one from the Crystallography Open Database"}, "values": {"band_gap_eV": 5.14, "band_gap_with_spin_orbit_eV": 5.09, "gap_type": null, "valence_top_at": "near k = (0, 0, 0.43)", "conduction_bottom_at": "Γ", "least_direct_gap_eV": 5.15, "gaps_to_the_conduction_edge_at_other_points_eV": {"near k = (0, 0.12, 0.01)": 5.19, "near k = (0.23, 0.38, 1)": 5.23, "zone-boundary point k = (0, 0.5, 1)": 5.24, "near k = (0.26, 0.27, 0.64)": 5.26, "near k = (0.23, 0.13, 0.13)": 5.4}, "bowing_at_this_x_eV": 0.72, "bowing_with_spin_orbit_eV": 0.57, "end_members_gaps_in_this_structure_eV": {"LiNbO3": 5.03, "LiTaO3": 5.44}, "mixing_energy_meV_per_atom": 1.1, "interaction_parameter_eV_per_shared_site": 0.024, "formation_energy_eV_per_atom": -2.889, "density_g_per_cm3": 6.4, "volume_Å3_per_atom": 10.53, "volume_above_vegards_law_percent": 0.0, "mean_nearest_neighbour_distances_Å": {"Nb–O": 2.0, "Ta–O": 1.99}}, "ground_state": {"method": "r²SCAN", "program": "dft", "energy_above_hull_meV_per_atom": 1}, "notes_on_the_results": {"notes": ["The direct and indirect gaps are too close to tell which is the smaller.", "The gap with spin–orbit coupling is HSE06's, less the 0.05 eV that the coupling takes from r²SCAN's gap in this cell.", "The bowing is of the gap from near k = (0, 0, 0.43) to Γ, which is 5.09 eV in LiNbO3 and 5.44 in LiTaO3.", "The structure is the supercell's average, in LiNbO3's symmetry, and the atoms lie up to 0.04 Å from its sites. A learned potential took the relaxation's first steps, and DFT finished it."]}, "run_times": {"this_property": ["r²SCAN single point, 6 runs (10 atoms): from 4 s (432 k-points) to 12 s (96 k-points) on 4 vCPUs, summing to 54 s.", "r²SCAN relaxation, 2 runs (10 atoms, 108 k-points): 10 s (6 steps) and 14 s (8 steps) on 4 vCPUs (AMD EPYC).", "r²SCAN relaxation (120 atoms, 2×2×2 k-mesh, 6 steps): 3.6 min on 16 vCPUs (AMD EPYC).", "r²SCAN single point with band energies, 8 runs (10 atoms): from 2 s (108 k-points, bands at 4 k-points) to 14 s (108 k-points, bands at 66 k-points) on 4 vCPUs, summing to 55 s.", "r²SCAN single point with band energies (120 atoms, 1 k-point, bands at 26 k-points): 3.8 min on 16 vCPUs (AMD EPYC).", "The learned potential PET-MAD, first guess at the structure, which DFT may not use (10 atoms): 11 s on 4 vCPUs (Intel Xeon).", "The learned potential PET-MAD, relaxations of the shaken end members, with the choice of their supercell (120 atoms): 39 s on 4 vCPUs (Intel Xeon).", "HSE06 single point with band energies, 4 runs (10 atoms, bands at 7 k-points): from 15 s (12 k-points) to 62 s (4×4×4 k-mesh) on 16 vCPUs, summing to 1.9 min.", "icet and the learned potential PET-MAD, search for a special quasirandom structure, and its relaxation to start DFT from (120 atoms): 31 s on 4 vCPUs (Intel Xeon).", "r²SCAN+SOC single point with band energies, 2 runs (10 atoms, 12 k-points, bands at 7 k-points): 26 to 29 s each on 4 vCPUs (Intel Xeon).", "r²SCAN+SOC single point with band energies (120 atoms, 1 k-point, bands at 2 k-points): 7.2 min on 16 vCPUs (AMD EPYC).", "HSE06 single point with unfolded bands (120 atoms, 1 k-point, bands at 7 k-points): 13 min on 16 vCPUs (AMD EPYC).", "Together these used 8.2 vCPU-hours.", "Its runs, timed or not, include those on its pure end members."]}}